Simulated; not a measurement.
{"step": "SiBrN(CH3)2* → SiN(CH3)2* + Br*", "face": "NbSi₂(10-12)", "about": "Part of a network of reactions for the thermal atomic layer deposition of NbSi2 on itself. The slab was cut from the crystal at rev-vdW-DF2's lattice (a = 4.810, c = 6.607 Å), and is 7.6 Å thick, with its lowest 52% of atoms held and Si outermost. In rev-vdW-DF2 it had the lowest surface energy, by only 1 to 3%, of 24 endings of 6 low-index faces that aren't polar, each in its smallest cell, at chemical potentials midway between those of the film's equilibria with its two neighbouring solids. In rev-vdW-DF2's tests of this slab with Cl, CO and an adatom, a finer k-mesh than the energies' moved an energy of adsorption by up to 0.006 eV (0.5%), a wider cell (where the site was the same) by 0.01 eV (1.0%), and more held layers by 0.03 eV (2.5%), where the percentages are of those energies' mean size.", "method": "Plane-wave PAW DFT in our DFT code. rev-vdW-DF2 made the structures and vibrations, from starts that learned potentials proposed, and r²SCAN+rVV10, optB88-vdW and RPBE are single points on those structures. optB88-vdW is close kin to rev-vdW-DF2, so their agreement shows little, and RPBE has no dispersion, so it binds large fragments too weakly. A star marks what is adsorbed. Each fragment is alone in its cell on a clean face, where a film that grows is crowded and rough. Energies are electronic, with no zero-point energy unless they say so. The slab is Nb27Si60, with its lowest 45 atoms held, in a cell of 1.53 nm² by 25 Å, with a dipole correction. Its k-mesh is 2×2 shifted for structures and 3×3 shifted for energies, which are extrapolated from a Gaussian smearing of 0.2 eV. Each energy had a search for lower electronic states. rev-vdW-DF2's also tested for a magnet, and the other methods have spin only where it found one. Wavenumbers are with the slab held still, so by the reduced mass the stretch of a bond to one of its atoms is too low, by up to about half where that atom is much the lighter. Reactants and products are each at their lowest found, and apart, from runs that aren't among those timed here. Atoms count as bonded within 1.22 times the sum of their covalent radii plus 0.1 Å, and hollows of different stacking aren't told apart.", "search": "The learned potential PET-MAD began 18 scans and 40 guesses with the bonds half made, and refined the lowest, which it also tried at 24 other places. Another learned potential climbed from 32 copies of the lowest tops. DFT tried 3 of the lowest paths, and a lower one may exist. Moves between sites and conformers are taken to be faster than the step. One calculator jumped between all these structures, which is the likely cause of any warning on its trajectory's energy.", "known_errors": ["Against 15 barriers of small molecules on Ru, Rh, Ir and NiAl, derived from measurements (three are those of functionals that match molecular beams, one of them RPBE), the mean absolute error was 0.41 eV (46% of the mean size) in rev-vdW-DF2, 0.50 (55%) in r²SCAN+rVV10, 0.35 (39%) in optB88-vdW and 0.16 (18%) in RPBE. On average rev-vdW-DF2 put the 7 from the gas 0.56 eV (77%) too low, the 5 splittings on the surface 0.29 eV (31%) too low and the 3 recombinations 0.28 eV (22%) too high. In rev-vdW-DF2, 29 differences between them of over 0.2 eV (0.87 on average) were 58% off, and 86% had the right sign. So rev-vdW-DF2 missed our pass mark (0.2 eV and 25%, with differences under 50% off and 85% right in sign). RPBE met it. Trends between faces are barely tested. No measured case had a halogen, a precursor or a large ligand, or was on Mo or a silicide.", "A random 162 steps were searched again on PET-MAD alone, about three times as hard and from another seed. In rev-vdW-DF2 its top was over 0.1 eV lower (about 14% of a typical barrier) in 24, and that much higher in 11. Only 10 of the lower ones were converged saddles that lead to the products, and those were at most 0.5 eV lower.", "As a test of the program alone, VASP made r²SCAN+rVV10 single points on the same structures for 1099 steps of smaller fragments without spin. Its barriers differed from our DFT code's by a mean 0.004 eV (0.6% of their mean size), and by at most 0.03."], "outcome": "The top is a saddle that was converged on DFT's forces, with a negative curvature along its mode. DFT relaxations from its two sides gave the structures before and after it. Those could stop at 0.05 eV/Å, so either may be a shelf and no true minimum.", "top_above_the_reactants_eV": {"rev-vdW-DF2": 0.6, "r²SCAN+rVV10": 0.73, "optB88-vdW": 0.59, "RPBE": 0.47, "range": "0.26 eV, 44% of their mean size (0.14 eV without RPBE)"}, "reaction_energy_eV": {"rev-vdW-DF2": -0.36, "r²SCAN+rVV10": -0.41, "optB88-vdW": -0.33, "RPBE": -0.68, "range": "0.35 eV, 79% of their mean size (0.08 eV without RPBE)", "signs": "agree"}, "rates": {"about": "By transition-state theory, at kT/h over the highest in free energy of the top and the two sides, with no tunnelling, diffusion or count of equivalent paths. Where two fragments meet, a constant is per site, and is to be multiplied by both coverages. The adsorbate's atoms vibrate harmonically on a rigid slab, with imaginary modes and those under 50 cm⁻¹ raised to that, which understates the entropy of what is loosely bound.", "°C": [200, 300, 400], "forward": {"rev-vdW-DF2_zero_point_change_to_the_top_eV": -0.04, "rev-vdW-DF2_prefactor_over_the_top_at_300_°C_per_s": "1.8e+13", "log10_rate_constant_per_s": {"rev-vdW-DF2": [7.2, 8.3, 9.0], "r²SCAN+rVV10": [5.8, 7.2, 8.1], "optB88-vdW": [7.3, 8.4, 9.2], "RPBE": [8.5, 9.4, 10.0], "range": [2.7, 2.2, 1.9], "range_without_RPBE": [1.5, 1.2, 1.1]}}, "backward": {"rev-vdW-DF2_zero_point_change_to_the_top_eV": -0.01, "rev-vdW-DF2_prefactor_over_the_top_at_300_°C_per_s": "5.8e+11", "log10_rate_constant_per_s": {"rev-vdW-DF2": [1.6, 3.4, 4.6], "r²SCAN+rVV10": [-0.3, 1.8, 3.3], "optB88-vdW": [2.0, 3.7, 4.9], "RPBE": [-0.5, 1.7, 3.2], "range": [2.5, 2.0, 1.7], "range_without_RPBE": [2.3, 1.9, 1.6]}}}, "in_rev-vdW-DF2": {"apart": {"SiBrN(CH3)2*": "N to 1 Si; Si to 2 Nb and 1 Si", "Br*": "Br to 1 Nb and 1 Si", "SiN(CH3)2*": "Si to 2 Nb and 2 Si"}, "along_the_path": {"before": {"eV_against_the_top_on_the_structures_mesh": -0.61, "parting_Si10–Br11_Å": 2.31, "bonded": "N to 1 Si; Si to 2 Nb and 1 Si"}, "top": {"eV_against_the_top_on_the_structures_mesh": 0.0, "parting_Si10–Br11_Å": 2.75, "bonded": "Si to 2 Nb and 1 Si; Br to 1 Si"}, "after": {"eV_against_the_top_on_the_structures_mesh": -0.66, "parting_Si10–Br11_Å": 4.2, "bonded": "Si to 2 Nb and 3 Si; Br to 1 Nb and 1 Si"}}, "at_the_top": {"bonds_to_the_slab_Å": {"Si10–Si(s)": [2.48], "Si10–Nb(s)": [2.53, 2.63], "Br11–Si(s)": [2.53]}, "own_bonds_Å": {"C1–N5": 1.46, "N5–C6": 1.46, "N5–Si10": 1.76, "Si10–Br11": 2.75}, "bader_charge_e": -0.5, "bader_charges_e": {"C1": 0.33, "N5": -1.38, "C6": 0.32, "Si10": 0.67, "Br11": -0.55}, "work_function_eV": {"clean": 4.98, "with_it": 4.57}, "d_band_centre_of_the_bonded_atoms_when_clean_eV": 0.6, "largest_move_of_a_slab_atom_Å": 0.09, "wavenumbers_cm-1": "58i 43 65 82 97 116 136 182 192 193 258 310 325 389 623 943 1028 1061 1112 1141 1233 1382 1405 1415 1428 1431 1449 2895 2901 2955 2960 3006 3015", "structure_Å": "C1 0.00 0.00 2.75; H2 0.21 0.71 3.57; H3 -0.74 0.45 2.08; H4 -0.43 -0.92 3.18; N5 1.22 -0.32 2.01; C6 2.21 -1.01 2.84; H7 1.77 -1.93 3.24; H8 3.09 -1.27 2.23; H9 2.53 -0.37 3.68; Si10 1.73 0.58 0.58; Br11 3.22 2.42 1.99; Nb(s) 0.15 0.86 -1.50; Nb(s) 3.24 -0.36 -1.22; Si(s) 0.83 -1.52 -0.38; Si(s) 4.06 2.13 -0.38"}}, "run_times": ["a search for a fragment's poses with the learned potential PET-MAD (98 atoms): 1,242 s on 16 vCPUs (Intel Xeon).", "a search for a step's saddles with the learned potential PET-MAD (98 atoms): 548 s on 16 vCPUs (AMD EPYC).", "rev-vdW-DF2 search for a saddle and its ends in our DFT code, with the learned potential PET-MAD choosing the steps, 2 runs (98 atoms): 490 to 610 s each on 16 vCPUs (AMD EPYC).", "rev-vdW-DF2 relaxation of a slab in our DFT code (87 atoms): 33 s on 16 vCPUs (AMD EPYC).", "rev-vdW-DF2 single point on a slab in our DFT code, with a search for lower electronic states, 3 runs (87 to 98 atoms): 16 to 522 s each on 16 vCPUs (AMD EPYC, Intel Xeon).", "r²SCAN+rVV10 single point on a slab in our DFT code, with a search for lower electronic states, 2 runs (87 to 98 atoms): 89 to 164 s each on 16 vCPUs (AMD EPYC).", "optB88-vdW single point on a slab in our DFT code, with a search for lower electronic states, 2 runs (87 to 98 atoms): 48 to 58 s each on 16 vCPUs (AMD EPYC).", "RPBE single point on a slab in our DFT code, with a search for lower electronic states, 2 runs (87 to 98 atoms): 24 to 39 s each on 16 vCPUs (AMD EPYC).", "searches for saddles and their ends with a learned potential, and not DFT (98 atoms): 18 s on one shared H100.", "rev-vdW-DF2 force constants of an adsorbate by finite differences in our DFT code, 2 runs (98 atoms): 716 to 1,076 s each on 16 vCPUs (Intel Xeon)."]}